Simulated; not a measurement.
{"series": "Core levels after adsorption of SiH3 on Ru(0001)", "what_changes": "how the surface is ended", "about": "These values are gathered from the members' own records, and the series may have further members that aren't given here. A pair of members is compared in the methods that have both. The methods disagree on it if two put it in opposite orders, each by more than any stated margin, and it's otherwise too close to tell if one is within that margin. Signs are counted likewise. A percentage is null where the mean size is within the margin. Agreement between methods doesn't show that they're right.", "quantities": [{"quantity": "Si 2p3/2 binding energy from the Fermi level, in eV", "methods_and_checks": ["Plane-wave PAW DFT in VASP 6.6.1, as the difference of total energies with and without a core hole, corrected on a surface for the hole's periodic images. Each functional takes the same structure, which r²SCAN+rVV10 in our DFT code relaxed, mostly from a learned potential's proposal. Each element's binding energies are tied to one measured line, so the functionals' agreement on their size shows little, and it's their changes between members that test them. The runs have a frozen core, and on our test molecules r²SCAN's 2p shifts of Al, Si, P and S were on average 6 to 7% larger than all-electron PySCF's, by up to 0.6 eV, and some metals' were off by as large a share or more. A small shift whose initial- and final-state parts nearly cancel can be off by a larger one. A member with unlike atoms of an element gives the sort that its note names. Unless the quantity names an element, that atom can be of another element from one member to the next, as the one that binds comes first. Outside metals each face has its own zero, its vacuum level, so a change of binding energy between faces includes that of their potentials, and spectra wouldn't show it as it stands. Members can differ in their site and coverage, and their own records have the known errors."], "members": [{"member": "bare Ru(0001)", "note": "2p3/2 of Si in SiH3, bonded to 3 H, and to 3 Ru of the surface; its sort is unchecked against measurements", "r²SCAN": 99.09, "RPBE": 99.17, "PBEsol": 99.27}, {"member": "Ru(0001), with a full layer of H in fcc hollows", "note": "2p3/2 of Si in SiH3, bonded to 4 H, and to 3 Ru of the surface; its sort is unchecked against measurements", "r²SCAN": 99.98, "RPBE": 99.99, "PBEsol": 99.99}, {"member": "Ru(0001), with a quarter layer of O in hcp hollows (2×2)", "note": "2p3/2 of Si in SiH3, bonded to 3 H, and to 3 Ru of the surface; its sort is unchecked against measurements", "r²SCAN": 99.4, "RPBE": 99.47, "PBEsol": 99.47}], "agreement": {"margin": 0.1, "all methods": {"on_each_member's_sign": {"agree": 3, "disagree": 0}, "on_each_pair's_order": {"agree": 3, "disagree": 0}}, "RPBE against r²SCAN": {"on_each_member's_sign": {"agree": 3, "disagree": 0}, "on_each_pair's_order": {"agree": 3, "disagree": 0}, "mean_difference": 0.0533, "mean_absolute_difference_as_percent_of_the_mean_size": 0.1, "mean_absolute_difference_in_changes_between_members_as_percent_of_their_mean_size": 7.9}, "PBEsol against r²SCAN": {"on_each_member's_sign": {"agree": 3, "disagree": 0}, "on_each_pair's_order": {"agree": 3, "disagree": 0}, "mean_difference": 0.0867, "mean_absolute_difference_as_percent_of_the_mean_size": 0.1, "mean_absolute_difference_in_changes_between_members_as_percent_of_their_mean_size": 19.1}}}, {"quantity": "shift from the substrate's own line, of a surface atom that the species has changed, in eV", "methods_and_checks": ["Plane-wave PAW DFT in VASP 6.6.1, as the difference of total energies with and without a core hole, corrected on a surface for the hole's periodic images. Each functional takes the same structure, which r²SCAN+rVV10 in our DFT code relaxed, mostly from a learned potential's proposal. Each element's binding energies are tied to one measured line, so the functionals' agreement on their size shows little, and it's their changes between members that test them. The runs have a frozen core, and on our test molecules r²SCAN's 2p shifts of Al, Si, P and S were on average 6 to 7% larger than all-electron PySCF's, by up to 0.6 eV, and some metals' were off by as large a share or more. A small shift whose initial- and final-state parts nearly cancel can be off by a larger one. A member with unlike atoms of an element gives the sort that its note names. Unless the quantity names an element, that atom can be of another element from one member to the next, as the one that binds comes first. Outside metals each face has its own zero, its vacuum level, so a change of binding energy between faces includes that of their potentials, and spectra wouldn't show it as it stands. Members can differ in their site and coverage, and their own records have the known errors."], "members": [{"member": "bare Ru(0001)", "note": "3d5/2 of surface Ru bonded to H and 9 Ru, and to Si of the species; its sort is unchecked against measurements", "r²SCAN": -0.28, "RPBE": -0.27, "PBEsol": -0.28}, {"member": "Ru(0001), with a full layer of H in fcc hollows", "note": "3d5/2 of surface Ru bonded to 3 H and 9 Ru, and to Si of the species; its sort is unchecked against measurements", "r²SCAN": 0.03, "RPBE": 0.02, "PBEsol": -0.02}, {"member": "Ru(0001), with a quarter layer of O in hcp hollows (2×2)", "note": "3d5/2 of surface Ru bonded to O and 9 Ru, and to Si of the species; its sort is unchecked against measurements", "r²SCAN": -0.03, "RPBE": -0.04, "PBEsol": -0.05}], "agreement": {"margin": 0.1, "all methods": {"on_each_member's_sign": {"agree": 1, "disagree": 0, "too_close_to_tell": 2}, "on_each_pair's_order": {"agree": 2, "disagree": 0, "too_close_to_tell": 1}}, "RPBE against r²SCAN": {"on_each_member's_sign": {"agree": 1, "disagree": 0, "too_close_to_tell": 2}, "on_each_pair's_order": {"agree": 2, "disagree": 0, "too_close_to_tell": 1}, "mean_difference": -0.00333, "mean_absolute_difference_as_percent_of_the_mean_size": 8.8, "mean_absolute_difference_in_changes_between_members_as_percent_of_their_mean_size": 6.5}, "PBEsol against r²SCAN": {"on_each_member's_sign": {"agree": 1, "disagree": 0, "too_close_to_tell": 2}, "on_each_pair's_order": {"agree": 2, "disagree": 0, "too_close_to_tell": 1}, "mean_difference": -0.0233, "mean_absolute_difference_as_percent_of_the_mean_size": 20.6, "mean_absolute_difference_in_changes_between_members_as_percent_of_their_mean_size": 16.1}}}]}